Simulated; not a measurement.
{"formula": "Ca4CdSe5", "space_group": "R-3m", "property": "electric field gradients and quadrupole couplings", "method": {"name": "r²SCAN+rVV10", "program": "dft", "known_error": "In our tests on 74 crystals, 83 quadrupole couplings of various elements lay typically 10% from the measured ones, and within 25% four times in five, though small ones can be far off."}, "notes": ["The gradients are for atoms at rest. Vzz is the tensor's principal value of largest size. A coupling is the size of eQVzz/h, for the isotope's tabulated quadrupole moment Q (Stone, IAEA, INDC(NDS)-0833, 2021). A site's number counts its element's sites in the structure's order.", "The remaining notes are on the crystal's structure and ground state.", "The gap in r²SCAN+rVV10 is typically 20 to 30% too narrow, by our tests."], "values": {"sites": {"Ca1": {"Vzz_1e21_V_per_m2": -0.077, "asymmetry": 0.0, "Vzz_axis": "along c", "isotope": "43Ca", "quadrupole_coupling_size_MHz": 0.076, "highest_NQR_line_MHz": 0.016}, "Ca2": {"Vzz_1e21_V_per_m2": 0.084, "asymmetry": 0.0, "Vzz_axis": "along c", "isotope": "43Ca", "quadrupole_coupling_size_MHz": 0.083, "highest_NQR_line_MHz": 0.018}, "Cd": {"Vzz_1e21_V_per_m2": 1.02, "asymmetry": 0.0}, "Se1": {"Vzz_1e21_V_per_m2": 0.45, "asymmetry": 0.0}, "Se2": {"Vzz_1e21_V_per_m2": 0.47, "asymmetry": 0.0}, "Se3": {"Vzz_1e21_V_per_m2": -3.7, "asymmetry": 0.0}}}, "structure": {"cell": {"a": 4.152, "c": 50.491}, "sites": [["Ca", "6c", 0, 0, 0.2006], ["Ca", "6c", 0, 0, 0.3982], ["Cd", "3a", 0, 0, 0], ["Se", "3b", 0, 0, 0.5], ["Se", "6c", 0, 0, 0.0988], ["Se", "6c", 0, 0, 0.3024]], "relaxed_in": "r²SCAN+rVV10", "starting_structure": "a calculated one from the Alexandria database"}, "ground_state": {"method": "r²SCAN+rVV10", "program": "dft", "energy_above_hull_meV_per_atom": 24, "magnetic_order": "none"}, "run_times": {"this_property": ["r²SCAN+rVV10 single point with electric field gradients (10 atoms, 196 k-points): 18 s on 4 vCPUs (Intel Xeon)."]}}